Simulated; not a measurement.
{"formula": "YCrO3", "space_group": "Pnma", "property": "shifts of the vibrations at Γ with pressure", "method": {"name": "harmonic modes at Γ, from force constants by displacements in r²SCAN+U, in cells with 2% less and more volume, with the shape and atoms relaxed, in the same magnetic order", "program": "The DFT code, with our own scripts for the modes and their slopes", "known_error": "We haven't tested a magnet's slopes against measurement, but in 14 insulators without moments, half of 62 measured slopes, all under 10 cm⁻¹ per GPa, were met within 0.4."}, "notes": ["A Grüneisen parameter is −d ln ν/d ln V, and a slope is that times the frequency over the bulk modulus, both at zero pressure and 0 K.", "In our tests, two codes' Grüneisen parameters differed by up to 0.15 for lines above 170 cm⁻¹, and mostly by up to 0.4 for those from 90 to 150, and none under 90 was compared. For a line near 90 cm⁻¹ that pressure softens fast, they were −5.9 and −4.4.", "Polar modes are taken at their transverse frequencies.", "The remaining notes are on the crystal's structure and ground state.", "In our tests on oxides, the gap in r²SCAN with a U missed measured ones by 0.5 eV on average, and was about as often too wide as too narrow.", "r²SCAN+U can choose the wrong magnetic order, or give one to a crystal that really has none."], "structure": {"cell": {"a": 5.532, "b": 7.548, "c": 5.246}, "sites": [["Y", "4c", 0.0671, 0.25, 0.4822], ["Cr", "4a", 0, 0, 0], ["O", "4c", 0.4638, 0.25, 0.6065], ["O", "8d", 0.1984, 0.5545, 0.6937]], "relaxed_in": "r²SCAN+U (U = 1 eV on Cr)", "starting_structure": "a calculated one from the Materials Project"}, "values": {"highest_mode_slope_cm-1_per_GPa": 5.2, "highest_mode_gruneisen_parameter": 1.53, "least_gruneisen_parameter_of_modes_from_50_cm-1": 0.44, "modes": [{"frequency_cm-1": 112, "symmetry": "Au", "allowed_in": "neither Raman nor infrared", "gruneisen_parameter": 2.1, "slope_cm-1_per_GPa": 1.1, "kinetic_energy_and_motion": "Y 73%, O 17%"}, {"frequency_cm-1": 146, "symmetry": "B2g", "allowed_in": "Raman", "gruneisen_parameter": 1.3, "slope_cm-1_per_GPa": 0.9, "kinetic_energy_and_motion": "Y 95%"}, {"frequency_cm-1": 150, "symmetry": "Ag", "allowed_in": "Raman", "gruneisen_parameter": 0.9, "slope_cm-1_per_GPa": 0.7, "kinetic_energy_and_motion": "Y 94%"}, {"frequency_cm-1": 155, "symmetry": "B3u", "allowed_in": "infrared", "gruneisen_parameter": 1.4, "slope_cm-1_per_GPa": 1.1, "kinetic_energy_and_motion": "Y 77%, Cr 17%"}, {"frequency_cm-1": 169, "symmetry": "B3g", "allowed_in": "Raman", "gruneisen_parameter": 2.7, "slope_cm-1_per_GPa": 2.2, "kinetic_energy_and_motion": "Y 92%"}, {"frequency_cm-1": 171, "symmetry": "B1u", "allowed_in": "infrared", "gruneisen_parameter": 1.24, "slope_cm-1_per_GPa": 1.0, "kinetic_energy_and_motion": "Y 75%, Cr 19%"}, {"frequency_cm-1": 180, "symmetry": "Ag", "allowed_in": "Raman", "gruneisen_parameter": 2.1, "slope_cm-1_per_GPa": 1.8, "kinetic_energy_and_motion": "Y 77%, O 23%"}, {"frequency_cm-1": 185, "symmetry": "B1g", "allowed_in": "Raman", "gruneisen_parameter": 2.38, "slope_cm-1_per_GPa": 2.1, "kinetic_energy_and_motion": "Y 64%, O 36%"}, {"frequency_cm-1": 186, "symmetry": "B2u", "allowed_in": "infrared", "gruneisen_parameter": 2.63, "slope_cm-1_per_GPa": 2.4, "kinetic_energy_and_motion": "O 48%, Y 27%, Cr 25%"}, {"frequency_cm-1": 195, "symmetry": "Au", "allowed_in": "neither Raman nor infrared", "gruneisen_parameter": 1.44, "slope_cm-1_per_GPa": 1.4, "kinetic_energy_and_motion": "Cr 41%, O 35%, Y 24%"}, {"frequency_cm-1": 206, "symmetry": "B1u", "allowed_in": "infrared", "gruneisen_parameter": 2.03, "slope_cm-1_per_GPa": 2.0, "kinetic_energy_and_motion": "Y 47%, O 29%, Cr 24%"}, {"frequency_cm-1": 210, "symmetry": "B2u", "allowed_in": "infrared", "gruneisen_parameter": 1.06, "slope_cm-1_per_GPa": 1.1, "kinetic_energy_and_motion": "Cr 62%, Y 21%, O 17%"}, {"frequency_cm-1": 218, "symmetry": "B2g", "allowed_in": "Raman", "gruneisen_parameter": 1.39, "slope_cm-1_per_GPa": 1.5, "kinetic_energy_and_motion": "Y 95%"}, {"frequency_cm-1": 237, "symmetry": "B3u", "allowed_in": "infrared", "gruneisen_parameter": 1.55, "slope_cm-1_per_GPa": 1.8, "kinetic_energy_and_motion": "Y 49%, Cr 35%, O 17%"}, {"frequency_cm-1": 257, "symmetry": "Au", "allowed_in": "neither Raman nor infrared", "gruneisen_parameter": 0.44, "slope_cm-1_per_GPa": 0.6, "kinetic_energy_and_motion": "Cr 83%, O 16%"}, {"frequency_cm-1": 264, "symmetry": "B1g", "allowed_in": "Raman", "gruneisen_parameter": 1.3, "slope_cm-1_per_GPa": 1.7, "kinetic_energy_and_motion": "O 79%, Y 21%"}, {"frequency_cm-1": 279, "symmetry": "Ag", "allowed_in": "Raman", "gruneisen_parameter": 1.3, "slope_cm-1_per_GPa": 1.8, "kinetic_energy_and_motion": "O 77%, Y 23%"}, {"frequency_cm-1": 286, "symmetry": "B3u", "allowed_in": "infrared", "gruneisen_parameter": 2.01, "slope_cm-1_per_GPa": 2.8, "kinetic_energy_and_motion": "Cr 60%, O 39%"}, {"frequency_cm-1": 300, "symmetry": "Au", "allowed_in": "neither Raman nor infrared", "gruneisen_parameter": 1.02, "slope_cm-1_per_GPa": 1.5, "kinetic_energy_and_motion": "O 76%, Cr 24%"}, {"frequency_cm-1": 315, "symmetry": "B2g", "allowed_in": "Raman", "gruneisen_parameter": 0.78, "slope_cm-1_per_GPa": 1.2, "kinetic_energy_and_motion": "O 95%"}, {"frequency_cm-1": 329, "symmetry": "B3g", "allowed_in": "Raman", "gruneisen_parameter": 1.03, "slope_cm-1_per_GPa": 1.6, "kinetic_energy_and_motion": "O 92%"}, {"frequency_cm-1": 329, "symmetry": "B3u", "allowed_in": "infrared", "gruneisen_parameter": 1.07, "slope_cm-1_per_GPa": 1.7, "kinetic_energy_and_motion": "O 66%, Cr 22%"}, {"frequency_cm-1": 335, "symmetry": "B1u", "allowed_in": "infrared", "gruneisen_parameter": 1.23, "slope_cm-1_per_GPa": 2.0, "kinetic_energy_and_motion": "O 50%, Cr 44%"}, {"frequency_cm-1": 339, "symmetry": "B1u", "allowed_in": "infrared", "gruneisen_parameter": 1.24, "slope_cm-1_per_GPa": 2.0, "kinetic_energy_and_motion": "Cr 46%, O 45%"}, {"frequency_cm-1": 339, "symmetry": "Ag", "allowed_in": "Raman", "gruneisen_parameter": 0.69, "slope_cm-1_per_GPa": 1.1, "kinetic_energy_and_motion": "O 99%"}, {"frequency_cm-1": 354, "symmetry": "B2u", "allowed_in": "infrared", "gruneisen_parameter": 1.09, "slope_cm-1_per_GPa": 1.9, "kinetic_energy_and_motion": "Cr 65%, O 35%"}, {"frequency_cm-1": 369, "symmetry": "B2u", "allowed_in": "infrared", "gruneisen_parameter": 0.9, "slope_cm-1_per_GPa": 1.6, "kinetic_energy_and_motion": "Cr 77%, O 20%"}, {"frequency_cm-1": 372, "symmetry": "Au", "allowed_in": "neither Raman nor infrared", "gruneisen_parameter": 1.2, "slope_cm-1_per_GPa": 2.1, "kinetic_energy_and_motion": "Cr 92%"}, {"frequency_cm-1": 379, "symmetry": "B1u", "allowed_in": "infrared", "gruneisen_parameter": 0.85, "slope_cm-1_per_GPa": 1.6, "kinetic_energy_and_motion": "O 48%, Cr 45%"}, {"frequency_cm-1": 381, "symmetry": "B2g", "allowed_in": "Raman", "gruneisen_parameter": 1.1, "slope_cm-1_per_GPa": 2.0, "kinetic_energy_and_motion": "O 97%"}, {"frequency_cm-1": 382, "symmetry": "B3u", "allowed_in": "infrared", "gruneisen_parameter": 1.11, "slope_cm-1_per_GPa": 2.0, "kinetic_energy_and_motion": "O 50%, Cr 39%"}, {"frequency_cm-1": 404, "symmetry": "B1g", "allowed_in": "Raman", "gruneisen_parameter": 1.58, "slope_cm-1_per_GPa": 3.1, "kinetic_energy_and_motion": "O 88%"}, {"frequency_cm-1": 406, "symmetry": "B3u", "allowed_in": "infrared", "gruneisen_parameter": 1.19, "slope_cm-1_per_GPa": 2.3, "kinetic_energy_and_motion": "O 53%, Cr 45%"}, {"frequency_cm-1": 421, "symmetry": "Ag", "allowed_in": "Raman", "gruneisen_parameter": 1.27, "slope_cm-1_per_GPa": 2.6, "kinetic_energy_and_motion": "O 96%"}, {"frequency_cm-1": 428, "symmetry": "B1u", "allowed_in": "infrared", "gruneisen_parameter": 1.33, "slope_cm-1_per_GPa": 2.8, "kinetic_energy_and_motion": "Cr 63%, O 31%; stretches Cr–O"}, {"frequency_cm-1": 429, "symmetry": "Au", "allowed_in": "neither Raman nor infrared", "gruneisen_parameter": 1.41, "slope_cm-1_per_GPa": 2.9, "kinetic_energy_and_motion": "O 75%, Cr 22%"}, {"frequency_cm-1": 446, "symmetry": "B2u", "allowed_in": "infrared", "gruneisen_parameter": 1.45, "slope_cm-1_per_GPa": 3.1, "kinetic_energy_and_motion": "O 78%, Cr 21%"}, {"frequency_cm-1": 466, "symmetry": "B1u", "allowed_in": "infrared", "gruneisen_parameter": 1.33, "slope_cm-1_per_GPa": 3.0, "kinetic_energy_and_motion": "O 75%, Cr 24%; stretches Cr–O"}, {"frequency_cm-1": 476, "symmetry": "B3g", "allowed_in": "Raman", "gruneisen_parameter": 1.17, "slope_cm-1_per_GPa": 2.7, "kinetic_energy_and_motion": "O 100%"}, {"frequency_cm-1": 485, "symmetry": "B3u", "allowed_in": "infrared", "gruneisen_parameter": 1.36, "slope_cm-1_per_GPa": 3.2, "kinetic_energy_and_motion": "O 77%, Cr 22%; stretches Cr–O"}, {"frequency_cm-1": 486, "symmetry": "Ag", "allowed_in": "Raman", "gruneisen_parameter": 1.16, "slope_cm-1_per_GPa": 2.7, "kinetic_energy_and_motion": "O 100%"}, {"frequency_cm-1": 495, "symmetry": "B2g", "allowed_in": "Raman", "gruneisen_parameter": 1.09, "slope_cm-1_per_GPa": 2.6, "kinetic_energy_and_motion": "O 98%"}, {"frequency_cm-1": 521, "symmetry": "B1u", "allowed_in": "infrared", "gruneisen_parameter": 1.01, "slope_cm-1_per_GPa": 2.6, "kinetic_energy_and_motion": "O 96%"}, {"frequency_cm-1": 523, "symmetry": "B2u", "allowed_in": "infrared", "gruneisen_parameter": 2.38, "slope_cm-1_per_GPa": 6.0, "kinetic_energy_and_motion": "O 88%; stretches Cr–O"}, {"frequency_cm-1": 535, "symmetry": "Au", "allowed_in": "neither Raman nor infrared", "gruneisen_parameter": 2.4, "slope_cm-1_per_GPa": 6.2, "kinetic_energy_and_motion": "O 87%; stretches Cr–O"}, {"frequency_cm-1": 540, "symmetry": "B2g", "allowed_in": "Raman", "gruneisen_parameter": 0.92, "slope_cm-1_per_GPa": 2.4, "kinetic_energy_and_motion": "O 100%"}, {"frequency_cm-1": 541, "symmetry": "B3u", "allowed_in": "infrared", "gruneisen_parameter": 1.94, "slope_cm-1_per_GPa": 5.1, "kinetic_energy_and_motion": "O 92%; stretches Cr–O"}, {"frequency_cm-1": 554, "symmetry": "Au", "allowed_in": "neither Raman nor infrared", "gruneisen_parameter": 2.47, "slope_cm-1_per_GPa": 6.6, "kinetic_energy_and_motion": "O 87%; stretches Cr–O"}, {"frequency_cm-1": 556, "symmetry": "B1g", "allowed_in": "Raman", "gruneisen_parameter": 1.99, "slope_cm-1_per_GPa": 5.4, "kinetic_energy_and_motion": "O 100%; stretches Cr–O"}, {"frequency_cm-1": 559, "symmetry": "B2u", "allowed_in": "infrared", "gruneisen_parameter": 2.51, "slope_cm-1_per_GPa": 6.8, "kinetic_energy_and_motion": "O 89%; stretches Cr–O"}, {"frequency_cm-1": 564, "symmetry": "Ag", "allowed_in": "Raman", "gruneisen_parameter": 1.88, "slope_cm-1_per_GPa": 5.1, "kinetic_energy_and_motion": "O 100%; stretches Cr–O"}, {"frequency_cm-1": 564, "symmetry": "B1u", "allowed_in": "infrared", "gruneisen_parameter": 1.69, "slope_cm-1_per_GPa": 4.6, "kinetic_energy_and_motion": "O 94%; stretches Cr–O"}, {"frequency_cm-1": 566, "symmetry": "B3u", "allowed_in": "infrared", "gruneisen_parameter": 0.94, "slope_cm-1_per_GPa": 2.6, "kinetic_energy_and_motion": "O 75%, Cr 24%"}, {"frequency_cm-1": 567, "symmetry": "B3g", "allowed_in": "Raman", "gruneisen_parameter": 2.14, "slope_cm-1_per_GPa": 5.9, "kinetic_energy_and_motion": "O 100%; stretches Cr–O"}, {"frequency_cm-1": 678, "symmetry": "B1g", "allowed_in": "Raman", "gruneisen_parameter": 1.67, "slope_cm-1_per_GPa": 5.5, "kinetic_energy_and_motion": "O 98%; stretches Cr–O"}, {"frequency_cm-1": 684, "symmetry": "B2g", "allowed_in": "Raman", "gruneisen_parameter": 1.4, "slope_cm-1_per_GPa": 4.6, "kinetic_energy_and_motion": "O 100%; stretches Cr–O"}, {"frequency_cm-1": 704, "symmetry": "B3g", "allowed_in": "Raman", "gruneisen_parameter": 1.53, "slope_cm-1_per_GPa": 5.2, "kinetic_energy_and_motion": "O 100%; stretches Cr–O"}], "bulk_modulus_GPa": 206, "percent_change_of_axes_for_1_percent_of_volume": {"a": 0.29, "b": 0.35, "c": 0.35}}, "measured": ["Measured: bulk modulus 208.4 GPa.", "Measured: bulk modulus 208 GPa (GdFeO3-type perovskite, isothermal, from high-pressure compression).", "Measured: bulk modulus 208.4 GPa (synchrotron powder diffraction to 60 GPa)."], "ground_state": {"method": "r²SCAN+U", "program": "dft", "energy_above_hull_meV_per_atom": 0, "magnetic_order": "antiferromagnetic"}, "notes_on_the_results": {"notes": ["A separate calculation of its harmonic spectrum, by frozen waves, found no imaginary mode at its own wavevectors."]}, "run_times": {"this_property": ["r²SCAN+U relaxation in a fixed cell, 8 runs (20 atoms, 200 k-points, spin-polarised): from 22 s (1 step) to 45 s (4 steps) on 16 vCPUs (AMD EPYC), summing to 4.7 min.", "r²SCAN+U finite-difference Γ-point phonons with their ground state, 3 runs (20 atoms, 54 k-points, spin-polarised): 3.5 to 4.5 min each on 16 vCPUs (AMD EPYC), summing to 12 min.", "Together these used 4.5 vCPU-hours."]}}